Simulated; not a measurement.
{"formula": "Lu2W3O12", "space_group": "Pbcn", "property": "lattice thermal conductivity", "of": {"temperature_K": 300}, "method": {"name": "the phonons' Boltzmann equation with three-phonon, four-phonon and isotope scattering, and wave-like tunnelling between branches, on forces from r²SCAN", "program": "The DFT code, phono3py 4.13 and FourPhonon 1.3, with our own scripts for the force constants", "known_error": "In our tests near 300 K, some in PBEsol, crystals that were too anharmonic for this method or had imaginary modes came out at 0.3 to 4 times the measured value."}, "notes": ["The crystal is taken as perfectly ordered, and any mixing of its elements on one kind of site, as in a solid solution, would usually lower the conductivity, and greatly if their masses differ widely.", "An element's sites are numbered in the order in which the structure lists them.", "Wavevectors q are in the reciprocal axes of the conventional cell.", "The values leave out spin–orbit coupling.", "The remaining notes are on the crystal's structure and ground state.", "In a wide-gap oxide of Ti, V, Nb, Ta, Mo or W, the gap in r²SCAN is typically 0 to 15% below the measured edge of absorption, by our tests.", "With spin–orbit coupling a gap in r²SCAN is usually too narrow, so it needn't be nearer the real one than the gap without."], "caution": "Some of these results are doubtful; see the notes after them.", "values": {"conductivity_W_per_m_K": null}, "structure": {"cell": {"a": 13.833, "b": 9.913, "c": 10.015}, "sites": [["Lu", "8d", 0.1181, 0.2493, 0.0328], ["W", "4c", 0, 0.9743, 0.25], ["W", "8d", 0.1435, 0.3927, 0.3839], ["O", "8d", 0.0312, 0.3206, 0.4302], ["O", "8d", 0.0616, 0.1285, 0.8672], ["O", "8d", 0.0851, 0.0783, 0.1664], ["O", "8d", 0.1396, 0.4305, 0.9112], ["O", "8d", 0.1645, 0.3607, 0.212], ["O", "8d", 0.237, 0.3201, 0.4818]], "relaxed_in": "r²SCAN", "starting_structure": "a calculated one from the Materials Project"}, "ground_state": {"method": "r²SCAN", "program": "dft", "energy_above_hull_meV_per_atom": 0, "magnetic_order": "none"}, "notes_on_the_results": {"notes": ["The conductivity isn't settled, since the calculation gives its phonons a mean width of 25.1% of their frequencies, counting none as over 100%, which is too wide for the method, whose limit is 8%. That width may be the method's error, since the crystal has stiff bonds, with phonons up to 1019 cm⁻¹, and where such bonds swing, as in a molecular ion, this method can overstate four-phonon scattering. Without four-phonon scattering, whose calculated rates are unsure once they are so high, the mean width would be 6.9%. The fitted force constants give no imaginary phonon.", "The solution itself came to 0.60 W/(m K), as a mean over directions. That and the figures below may be far off, and count as no values. In our tests, crystals that were too anharmonic mostly came out at 0.4 to 0.9 times their measured conductivities, but CuI at 4 times. The force constants were fitted to the forces in 36 randomly displaced supercells, with Born charges found by perturbation theory with r²SCAN.", "By direction, the solution came to 0.58 W/(m K) along a, 0.62 along b and 0.61 along c.", "The heat capacity is 1.55 MJ/(m³ K). In displacements as large as classical thermal motion's, the cubic forces are 14% of the harmonic ones. The strongest bonds set that figure, which says little of a loosely held atom. Over all the modes, most of which carry little heat, the phonons' widths are on average 25.1% of their frequencies, and would be 6.9% without four-phonon scattering. Four-phonon collisions make 57% of the scattering of those that carry the heat.", "Half of the heat is carried by phonons below 37 cm⁻¹, and nine tenths below 214, in a spectrum that reaches 1019 and whose widest gap runs from 367 to 837. Half is carried by free paths of over 0.57 nm, in modes that hold 2.3% of the heat capacity. Half is carried by phonons that are faster than 1.3 km/s, and half by those that live longer than 0.48 ps. These medians follow whichever modes still carry the heat, so more scattering can raise them.", "By frequency, in steps of 50 cm⁻¹ from zero, the shares of the heat are 55, 17, 12, 5, 2, 2 and 5%, with 2% above 350. By branch, counted from the lowest at each wavevector, the first 6 carry 11, 18, 7, 5, 3 and 3%, and the other 198 together 53%.", "These are the 8 modes with the largest shares of the heat on this mesh of 75 wavevectors, each with its number of equivalent wavevectors, its frequency, speed and lifetime, and their joint share: branch 2 at q = (0, 0, 1/5), ×2, 15 cm⁻¹, 2.1 km/s, 7.2 ps, 6.1%; branch 2 at q = (1/3, 0, 1/5), ×4, 21 cm⁻¹, 1.8 km/s, 3.4 ps, 4.6%; branch 2 at q = (0, 1/5, 1/5), ×4, 16 cm⁻¹, 1.6 km/s, 4.3 ps, 4.0%; branch 4 at q = (0, 1/5, 0), ×2, 25 cm⁻¹, 3.4 km/s, 1.5 ps, 3.6%; branch 3 at q = (0, 0, 1/5), ×2, 26 cm⁻¹, 3.5 km/s, 1.5 ps, 3.6%; branch 1 at q = (0, 0, 1/5), ×2, 10 cm⁻¹, 1.4 km/s, 6.9 ps, 2.6%; branch 1 at q = (0, 1/5, 0), ×2, 11 cm⁻¹, 1.5 km/s, 4.7 ps, 2.2%; branch 1 at q = (0, 1/5, 2/5), ×4, 22 cm⁻¹, 1.4 km/s, 1.8 ps, 1.0%. The modes nearest Γ also stand for the longer waves that the mesh misses, so their shares, and those of the lowest frequencies, depend on the mesh. The four-phonon rates are sampled at random, so the lifetime and share of a mode that is scattered mostly that way can be far off.", "It would be 28% higher without four-phonon scattering, the same with one isotope of each element, and the same by relaxation times. Tunnelling between modes gives 89% of it, or 0.53 W/(m K), which is left out of the shares of the heat above. In grains of 100 nm, whose walls scatter every phonon, it is 0.60 W/(m K), or 100% as much. That includes 0.53 W/(m K) of tunnelling, which was calculated again with the walls' scattering added to the modes' widths. Of the heat in those grains, tunnelling aside, half is carried below 42 cm⁻¹ and nine tenths below 217, and the lowest three branches carry 35%. With tunnelling, the conductivity within such a grain is 0.58 W/(m K) along a, 0.62 along b and 0.60 along c. Tunnelling isn't calculated again for the mean values without four-phonon scattering and with one isotope of each element, but is held at 0.53 W/(m K).", "By the fitted force constants, the lowest optical mode at Γ is 24 cm⁻¹, with 68% of its kinetic energy on O (15% on O4 and 14% on O3) and 29% on W (26% on W1); and the lowest mode of the waves that double the cell, at q = (1/2, 1/2, 0), is 12 cm⁻¹, with 40% of its kinetic energy on O (15% on O2), 38% on W (37% on W2) and 22% on Lu. Under 40 cm⁻¹ the fit can be off by tens of cm⁻¹, and can hide a weak instability. A mode can be low because its atoms are heavy, so these shares needn't show which atom is held most loosely.", "At 300 K its phonons are strongly damped. Heat then also shifts their frequencies, which is left out, and can change the value by a third or more. The widths and the four-phonon share may be too high, and the conductivity too low, since the crystal has stiff bonds, with phonons up to 1019 cm⁻¹, and where such bonds swing, as in a molecular ion, this method can overstate four-phonon scattering.", "A separate calculation of its harmonic spectrum, by frozen waves, found no imaginary mode at its own wavevectors.", "The remaining notes are on the crystal's structure and ground state.", "The ground state's band edges weren't searched for again with spin–orbit coupling, so its gap with that may be too wide."]}, "run_times": {"this_property": ["Drawing of randomly displaced supercells: 7 s on 4 vCPUs (AMD EPYC).", "r²SCAN single point, 18 runs: from 53 s (204 atoms, 1 k-point) to 4.6 min (272 atoms, 1 k-point) on 4 vCPUs, summing to 51 min.", "r²SCAN single point, 16 runs: from 21 s (204 atoms, 1 k-point) to 98 s (340 atoms, 1 k-point) on 16 vCPUs, summing to 19 min.", "r²SCAN single point, 6 runs: from 4 s (272 atoms, 1 k-point) to 6 s (340 atoms, 2 k-points) on one H100 GPU, summing to 27 s.", "r²SCAN DFPT permittivity and Born charges with their ground state (68 atoms, 8 k-points, further k-points of its own for the field's response): 3.1 min on 16 vCPUs (Intel Xeon).", "phono3py and FourPhonon, phonon Boltzmann transport with three-phonon scattering and randomly sampled four-phonon processes, after a fit of force constants to given forces (68 atoms, 75 three-phonon q-points): 18 min on 16 vCPUs (AMD EPYC).", "Together these used 14 vCPU-hours and 27 s of an H100."]}}